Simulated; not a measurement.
{"formula": "BaAg2HfS4", "space_group": "I222", "property": "relaxed structure and formation energy", "method": {"name": "r²SCAN+rVV10", "program": "dft", "known_error": "On compounds with a large volume per atom in our tests, it missed measured formation enthalpies by 0.06 eV per atom and volumes by 1.7% on average. Its competing phases and elements may have used any of our builds. Put on one zero, their energies agreed within 0.13 meV per atom in nine of ten, but about one magnetic run in fifty ended in another state."}, "notes": ["A learned potential took the relaxation's first steps, and DFT finished it. No distortion of lower symmetry was looked for, except any that an order of spins or orbitals brings, so the crystal may be unstable against one.", "The values with spin–orbit coupling rest on a further run, with no atom moved. All the others leave it out.", "The hull is built from a list of measured and predicted phases of these elements, in the same method. Most of those were relaxed by a learned potential and then loosely by DFT, which in a few left the potential's cell as it was.", "In our tests the cohesive energies of 22 transition metals missed by 0.4 eV per atom on average, and a compound carries its elements' errors in proportion.", "Our list of phases has no other structure of this formula, so none was compared.", "r²SCAN+rVV10 puts Cu's and Ag's filled d levels too high, so such a compound's gap is typically 0.6 to 1.1 eV too narrow, and can close."], "structure": {"cell": {"a": 6.613, "b": 7.233, "c": 8.242}, "sites": [["Ag", "4i", 0, 0, 0.3249], ["Ba", "2b", 0.5, 0, 0], ["Hf", "2d", 0, 0.5, 0], ["S", "8k", 0.1981, 0.3025, 0.8292]], "relaxed_in": "r²SCAN+rVV10", "before_relaxation": {"source": "a calculated one from the Alexandria database", "space_group": "I222", "cell": {"a": 6.621, "b": 7.426, "c": 8.404}, "sites": [["Ag", "4i", 0, 0, 0.3257], ["Ba", "2b", 0.5, 0, 0], ["Hf", "2d", 0, 0.5, 0], ["S", "8k", 0.1979, 0.3075, 0.8298]]}}, "values": {"formation_energy_eV_per_atom": -1.32, "energy_above_hull_meV_per_atom": 72, "cohesive_energy_eV_per_atom": 4.76, "band_gap_eV": 1.3, "gap_is_direct": false, "least_direct_gap_eV": 1.64, "density_g_per_cm3": 5.56, "volume_Å3_per_atom": 24.64, "magnetic_order": "none", "formation_energy_with_spin_orbit_eV_per_atom": -1.318, "band_gap_with_spin_orbit_eV": 1.28, "least_direct_gap_with_spin_orbit_eV": 1.63, "dimensions_of_bonding": 3, "is_polar": false, "nearest_neighbours_Å": {"Hf–S": 2.4, "Ag–S": 2.46, "Ba–S": 3.28}, "neighbours": {"Ag": "4 S (2 at 2.46 and 2 at 2.85 Å, the nearest two 178° apart) and 1 Ag at 2.89 Å [AgS₄, with angles of 86, 95, 127 and 178°]", "Ba": "8 S (4 at 3.28 and 4 at 3.33 Å) [BaS₈ triangular dodecahedron]", "Hf": "4 S at 2.40 Å [HfS₄ tetrahedron, angles 107 to 114°]", "S": "1 Hf at 2.40 Å, 2 Ag at 2.46 and 2.85 Å and 2 Ba at 3.28 and 3.33 Å"}, "shortest_distances_of_other_pairs_Å": {"Ag–Hf": 3.61, "Ag–Ba": 3.89}, "lowest_mixture_of_other_formulas": [{"formula": "BaHfS3", "space_group": "Pnma", "share_of_atoms": 0.625, "formation_energy_eV_per_atom": -2.164, "structure_is_from": "the Materials Project"}, {"formula": "Ag2S", "space_group": "P2_1/c", "share_of_atoms": 0.375, "formation_energy_eV_per_atom": -0.107, "structure_is_from": "the Materials Project"}], "energy_above_that_mixture_meV_per_atom": 72}, "notes_on_the_results": {"notes": ["Through its 4 S, Ag shares edges with 4 Ba, and corners with 4 Ag (Ag–S–Ag 145°) and 4 Hf. Through its 8 S, Ba shares edges with 8 Ag and 2 Hf, and corners with 8 Ba and 4 Hf. Through its 4 S, Hf shares edges with 2 Ba, and corners with 8 Ag and 4 Ba.", "The formation energy is relative to fcc Ag, bcc Ba, hcp Hf and orthorhombic S₈.", "No moments survive from a start with parallel spins.", "The band gap is indirect, from the zone-boundary point k = (0, 0, 1) to Γ. The least direct gap lies at the zone-boundary point k = (0, 0, 1). Here k is in the reciprocal axes of the conventional cell."]}, "run_times": {"relaxation_and_ground_state": ["The learned potential PET-MAD, first guess at the structure, which DFT may not use (8 atoms): 15 s on 4 vCPUs (AMD EPYC).", "r²SCAN+rVV10 single point, 3 runs (8 atoms): from 8 s (3×3×3 k-mesh) to 17 s (192 k-points) on 4 vCPUs (AMD EPYC), summing to 37 s.", "r²SCAN+rVV10 relaxation (8 atoms, 48 k-points, 6 steps): 13 s on 4 vCPUs (AMD EPYC).", "r²SCAN+rVV10 single point with band energies, 3 runs (8 atoms, 4×4×4 k-mesh): from 17 s (bands at 16 k-points) to 26 s (bands at 70 k-points) on 4 vCPUs (AMD EPYC), summing to 60 s.", "r²SCAN+rVV10+SOC single point with band energies (8 atoms, 3×3×3 k-mesh, bands at 11 k-points): 11 s on 16 vCPUs (AMD EPYC).", "Together these used 11 vCPU-minutes."]}}